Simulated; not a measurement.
{"formula": "LiN3", "space_group": "C2/m", "property": "relaxed structure and ground state", "method": {"name": "AM05", "program": "VASP 6.6.1", "in_general": "The crystal is relaxed with density functional theory in VASP, a plane-wave PAW code, using AM05, a GGA functional, with spin. DFT starts from a learned potential's guess (PET-MAD or PET-OMat) where that lies near the starting structure, and from the starting structure too where the guess goes far. A few collinear magnetic orders are tried wherever a moment survives, and the relaxation keeps the starting symmetry unless such an order lowers it. All this is at 0 K, for perfectly ordered crystals, without zero-point energy, spin–orbit coupling, a Hubbard U or long-range dispersion forces. VASP gives the energies, forces and stresses, and our own optimiser moves the atoms and the cell, with the stress corrected for the finite cutoff.", "caveats": ["H₂ and N₂ may have been run in smaller boxes in this functional, which moves their energies by about 4 and 3 meV per atom."]}, "values": {"volume_Å3_per_atom": 11.18, "density_g_per_cm3": 1.82, "formation_energy_eV_per_atom": -0.139, "band_gap_eV": 3.69, "least_direct_gap_eV": 4.17, "magnetic_order": "none"}, "structure": {"cell": {"a": 5.635, "b": 3.35, "c": 4.957, "beta": 107.1}, "sites": [["Li", "2a", 0, 0, 0], ["N", "2d", 0, 0.5, 0.5], ["N", "4i", 0.3921, 0, 0.2573]], "relaxed_in": "AM05", "starting_structure": "a calculated one from the Materials Project", "before_relaxation": {"space_group": "C2/m", "cell": {"a": 5.503, "b": 3.269, "c": 4.84, "beta": 104.78}, "sites": [["Li", "2a", 0, 0, 0], ["N", "2d", 0, 0.5, 0.5], ["N", "4i", 0.3846, 0, 0.2592]]}}, "notes_on_the_results": {"notes": ["Relaxed LiN₃: space group C2/m, 4 atoms in the primitive cell, 11.18 Å³ per atom, 1.82 g/cm³", "Neighbours: Li has 6 N (2 at 2.20 and 4 at 2.29 Å) [LiN₆ octahedron, angles 86 to 94°]. N1 has 2 N at 1.18 Å (180° apart). N2 has 1 N at 1.18 Å and 3 Li (1 at 2.20 and 2 at 2.29 Å). The shortest Li–Li distance is 3.28 Å.", "Formation energy: −0.139 eV per atom, from bcc Li (space group Im-3m) and N₂ molecules.", "Magnetism: no moments survive from a start with parallel spins.", "Band gap (AM05): 3.69 eV, indirect, from the zone-boundary point k = (0, 0, 0.5) to the zone-boundary point k = (1, 0, −0.5). The least direct gap is 4.17 eV, at the zone-boundary point k = (0.5, 0.5, −0.5). Here k is in the reciprocal axes of the conventional cell."]}, "run_times": {"this_calculation": ["VASP, AM05 single point, 2 runs (4 atoms): 8 s (108 k-points, spin-polarised, light settings) and 14 s (486 k-points) on 16 vCPUs.", "The learned potential PET-OMat, finite-difference Hessian to precondition DFT's relaxation, 2 runs (4 atoms): 10 to 13 s each on 4 vCPUs (Intel Xeon).", "VASP, AM05 relaxation, 2 runs (4 atoms): 25 s (108 k-points, 4 steps) and 37 s (486 k-points, 3 steps) on 16 vCPUs (AMD EPYC).", "VASP, AM05 single point with band energies (4 atoms, 196 k-points, bands at 433 k-points): 31 s on 16 vCPUs (AMD EPYC).", "Together these used 32 vCPU-minutes."]}}